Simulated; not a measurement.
{"formula": "Ca2EuAsCl3", "space_group": "P4/mmm", "property": "relaxed structure and formation energy", "method": {"name": "r²SCAN+rVV10", "program": "dft"}, "notes": ["A learned potential took the relaxation's first steps, and DFT finished it. No distortion of lower symmetry was looked for, except any that an order of spins or orbitals brings, so the crystal may be unstable against one.", "The hull is built from a list of measured and predicted phases of these elements, in the same method. Most of those were relaxed by a learned potential and then loosely by DFT, which in a few left the potential's cell as it was.", "A label such as Cl1 counts that element's sites, in the structure's order.", "Our list of phases has no other structure of this formula, so none was compared.", "r²SCAN can make the volume of a compound of divalent Eu 5% too small."], "caution": "Some of these results are doubtful; see the notes after them.", "structure": {"cell": {"a": 5.759, "c": 5.87}, "sites": [["Ca", "2e", 0, 0.5, 0.5], ["Eu", "1a", 0, 0, 0], ["As", "1b", 0, 0, 0.5], ["Cl", "1d", 0.5, 0.5, 0.5], ["Cl", "2f", 0, 0.5, 0]], "relaxed_in": "r²SCAN+rVV10", "before_relaxation": {"source": "a calculated one from the Open Quantum Materials Database", "space_group": "P4/mmm", "cell": {"a": 5.768, "c": 5.924}, "sites": [["Ca", "2e", 0, 0.5, 0.5], ["Eu", "1a", 0, 0, 0], ["As", "1b", 0, 0, 0.5], ["Cl", "1d", 0.5, 0.5, 0.5], ["Cl", "2f", 0, 0.5, 0]]}}, "values": {"formation_energy_eV_per_atom": -2.333, "energy_above_hull_meV_per_atom": 22, "cohesive_energy_eV_per_atom": 4.31, "band_gap_eV": 0.0, "states_at_fermi_level_per_eV_per_atom": 0.019, "unenhanced_sommerfeld_coefficient_mJ_per_K2_per_mol_of_atoms": 0.05, "density_g_per_cm3": 3.53, "volume_Å3_per_atom": 27.81, "magnetic_order": "ferromagnetic", "kind_of_order_is_decided_in_this_method": false, "net_moment_μB_per_formula_unit": 7.0, "dimensions_of_bonding": 3, "is_polar": false, "nearest_neighbours_Å": {"Ca–As": 2.88, "Ca–Cl": 2.88, "Eu–Cl": 2.88}, "neighbours": {"Ca": "2 As at 2.88 Å and 4 Cl (2 at 2.88 and 2 at 2.94 Å) [CaAs₂Cl₄ octahedron]", "Eu": "4 Cl at 2.88 Å and 2 As at 2.94 Å [EuCl₄As₂ octahedron]", "As": "4 Ca at 2.88 Å and 2 Eu at 2.94 Å", "Cl1": "4 Ca at 2.88 Å", "Cl2": "2 Eu at 2.88 Å and 2 Ca at 2.94 Å"}, "lowest_mixture_of_other_formulas": [{"formula": "Ca3AsCl3", "space_group": "Pm-3m", "share_of_atoms": 0.667, "formation_energy_eV_per_atom": -2.357, "structure_is_from": "the Materials Project"}, {"formula": "Eu2AsCl", "space_group": "C2/c", "share_of_atoms": 0.191, "formation_energy_eV_per_atom": -1.983, "structure_is_by_analogy": true}, {"formula": "EuCl2", "space_group": "Pnma", "share_of_atoms": 0.143, "formation_energy_eV_per_atom": -2.838, "structure_is_from": "the Materials Project"}], "energy_above_that_mixture_meV_per_atom": 22}, "notes_on_the_results": {"notes": ["The states at the Fermi level are averaged over about 0.1 eV. The mesh of k-points doesn't resolve so few, so they and the Sommerfeld coefficient are only rough.", "Through its 2 As and 4 Cl, Ca shares edges with 4 Ca and 4 Eu, and corners with 6 Ca (Ca–Cl/As–Ca 180°). Through its 2 As and 4 Cl, Eu shares edges with 8 Ca, and corners with 6 Eu (Eu–Cl/As–Eu 180°).", "The formation energy is relative to fcc Ca, distorted bcc Eu (antiferromagnetic in r²SCAN+rVV10), grey As and Cl₂ molecules.", "The magnetic order is undecided, since the lowest states are too close to rank with confidence.", "The gap depends on the order: in r²SCAN+rVV10 and on the same k-points, another state, with opposed spins and no net moment, has a gap of 0.25 eV.", "Any gap is under 0.05 eV, as the valence and conduction bands touch or nearly do. r²SCAN puts europium's filled 4f states too high, which often closes a gap, and then makes its magnetic order unreliable. In that functional the crystal's electrons nearly fill whole bands, so the real one may well be a semiconductor.", "r²SCAN+rVV10 can choose the wrong magnetic order in a metal."], "on_the_method": {"known_error": "On compounds with a large volume per atom in our tests, it missed measured formation enthalpies by 0.06 eV per atom and volumes by 1.7% on average. Its competing phases and elements may have used any of our builds. Put on one zero, their energies agreed within 0.13 meV per atom in nine of ten, but about one magnetic run in fifty ended in another state."}}, "run_times": {"relaxation_and_ground_state": ["The learned potential PET-OMat, first guess at the structure, which DFT may not use (7 atoms): 10 s on 4 vCPUs (AMD EPYC).", "r²SCAN+rVV10 single point, 5 runs (7 atoms, spin-polarised): from 13 s (48 k-points) to 28 s (250 k-points, light settings) on 4 vCPUs (Intel Xeon), summing to 1.9 min.", "r²SCAN+rVV10 single point, 7 runs (spin-polarised): from 5 s (14 atoms, 5×5×5 k-mesh, light settings) to 16 s (14 atoms, 216 k-points) on 16 vCPUs, summing to 70 s.", "r²SCAN+rVV10 relaxation (7 atoms, 200 k-points, spin-polarised, 4 steps): 10 s on 16 vCPUs (Intel Xeon).", "r²SCAN+rVV10 single point with band energies, 4 runs (7 atoms, 432 k-points, spin-polarised): from 10 s (bands at 17 k-points) to 31 s (bands at 370 k-points) on 16 vCPUs (Intel Xeon), summing to 70 s.", "Together these used 48 vCPU-minutes."]}}